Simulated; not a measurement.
{"formula": "RbSrIrH6", "space_group": "F-43m", "property": "refractive index and optical absorption", "method": {"name": "r²SCAN with spin–orbit coupling, by independent particles, with the shift that would give HSE06's gap without the coupling, and without excitons, local fields or phonons", "program": "dft", "known_error": "In our tests it missed 15 measured gaps of compounds of Tl, Pb or Bi by 0.4 eV on average, mostly too low, and eight refractive indices were 4% too high."}, "notes": ["Each transition is smeared by 0.1 eV, which limits how well an onset is placed.", "If this gap lies between the filled and the empty d levels of Ir, excitations within that shell can absorb light far below it.", "The onsets share the error of HSE06's gap. In our tests on nine compounds of Pd, Pt or Ir without moments, none an oxide, fluoride or chloride, HSE06 missed the measured gap by 0.3 eV on average, either way.", "The remaining notes are on the crystal's structure and ground state.", "The gap in r²SCAN is typically 20 to 30% too narrow, by our tests.", "With spin–orbit coupling a gap in r²SCAN is usually too narrow, so it needn't be nearer the real one than the gap without."], "structure": {"cell": {"a": 7.922}, "sites": [["Rb", "4a", 0, 0, 0], ["Sr", "4b", 0.5, 0.5, 0.5], ["Ir", "4c", 0.25, 0.25, 0.25], ["H", "24g", 0.0383, 0.25, 0.25]], "relaxed_in": "r²SCAN", "starting_structure": "a calculated one, made by putting other elements into a structure from the Materials Project or the Crystallography Open Database and relaxing it with the learned potential PET-OMat"}, "values": {"refractive_index_at_long_wavelengths": 1.86, "electronic_permittivity": 3.46, "refractive_index_at_589_nm": 1.9, "abbe_number": 31, "onset_of_direct_absorption_at_1_per_μm_eV": 4.72, "onset_above_band_gap_eV": 0.63, "onset_of_direct_absorption_at_10_per_μm_eV": 5.39, "direct_absorption_at_589_nm_per_μm": 0, "efficiency_of_an_ideal_solar_cell_0.5_μm_thick_by_direct_absorption_percent": 0.0}, "ground_state": {"method": "r²SCAN", "program": "dft", "energy_above_hull_meV_per_atom": 0, "magnetic_order": "none"}, "notes_on_the_results": {"notes": ["Every transition is moved up by 0.99 eV, which without the coupling would make the least direct gap 4.48 eV, as in HSE06. The coupling narrows r²SCAN's least direct gap by 0.29 eV, to 3.20 eV, which the shift makes 4.19 eV. It narrows r²SCAN's band gap by 0.36 eV, and the same change turns the 4.45 eV in HSE06 into 4.09 eV.", "Direct absorption that is under 1 per μm, but can still matter in a thick piece, begins at the least direct gap of 4.19 eV.", "Up to 11 eV, the mean ε₂, smoothed by 0.1 eV, has peaks of 4.4 at 6.6 eV, 5.6 at 7.2 eV and 4.3 at 10.2 eV.", "Without the coupling, by the same functional and shift, absorption would reach 1 per μm at 4.60 eV, which is 0.15 eV above its band gap of 4.45 eV; the index at 589 nm would be 1.90; the Abbe number would be 30.8; a film's efficiency would be 0.0%."]}, "run_times": {"this_property": ["HSE06 single point (9 atoms, 4×4×4 k-mesh): 7 s on 16 vCPUs (AMD EPYC).", "r²SCAN+SOC single point with band energies (9 atoms, 4×4×4 k-mesh, with a search for the band edges over many further k-points): 5 s on 16 vCPUs (AMD EPYC).", "r²SCAN+SOC single point with independent-particle optics (9 atoms, 5×5×5 k-mesh, 30×30×30 k-mesh for the optics, 118 bands): 2.0 min on 16 vCPUs (AMD EPYC).", "r²SCAN single point with independent-particle optics (9 atoms, 5×5×5 k-mesh, 30×30×30 k-mesh for the optics, 59 bands): 30 s on 16 vCPUs (AMD EPYC).", "r²SCAN single point with independent-particle optics (9 atoms, 5×5×5 k-mesh, 59 bands, k·p interpolation between the k-points): 15 s on 4 vCPUs (AMD EPYC).", "Together these used 44 vCPU-minutes."]}}